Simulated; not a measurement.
{"formula": "AlN", "space_group": "P6_3mc", "property": "a dopant's or impurity's charge states, levels and formation energy", "of": {"defect": "interstitial H"}, "series": ["Guests between the atoms in AlN (P6_3mc)", "H between the atoms in different crystals"], "results": {"r²SCAN": {"method": {"name": "r²SCAN supercell at one k-point, searched from several starting structures in PBEsol, corrected for its size, and set against HSE06's band edges, with the energies of the states that are stable or nearly so from a larger supercell of 156 atoms", "program": "VASP 6.6.1 for the supercells and the alignment of the band edges, and our DFT code for the host's permittivities, gap in HSE06 and competing phases, with our own scripts for the search, the relaxations and the size correction", "known_error": "As it's run here, 10 levels of interstitial hydrogen were 0.07 eV from measured ones on average, or 25% of their mean depth, and mostly too deep. The tests of the method as it's run here weren't blind: the calculation, and our rules for which values count, were refined after results on those cases had been seen, though nothing was fitted to them. With earlier builds and no larger supercell, a blind test passed our mark on hydrogen in eight semiconductors, whose depths were 0.07 eV from measured ones on average (17% of the mean depth). In wide gaps hydrogen came out deep where a shallow state is also seen. Formation energies were checked only for 8 interstitial 3d metals in Si, and were 0.43 eV (16%) from measured ones on average, and mostly too low.", "formation_energies": "They are VASP's, all lowered by 0.01 eV, which is our DFT code's difference from it on single points at a charge of +1, each with its own elements. That is because VASP's PAW files here are lighter."}, "values": {"host_band_gap_in_HSE06_eV": 5.6, "stable_charges": [1, -1], "transition_levels": [{"charges": "+1/-1", "above_valence_band_eV": 3.25, "below_conduction_band_eV": 2.35}], "formation_energy_with_fermi_level_at_valence_band_top_eV": {"+1": -0.31, "0": 3.67, "-1": 6.18}, "formation_energy_with_fermi_level_in_mid_gap_eV": 2.49, "growth_for_these_energies": {"favours_the_defect": "most", "chemical_potentials_from_elements_at_0_K_eV": {"H": -0.71}, "in_equilibrium_with": ["H₂ gas at 1000 K and 1 bar"]}}, "bader_charges": {"method": "Bader's partition of r²SCAN's density in our DFT code, on VASP's structures and spins, in units of e. They are usually much smaller than formal charges.", "by_the_cell's_charge": {"+1": {"guest": 0.24, "nearest_neighbours": [{"element": "N", "count": 1, "mean_charge": -1.98, "in_the_perfect_crystal": -2.5}]}, "−1": {"guest": -0.87, "nearest_neighbours": [{"element": "Al", "count": 3, "mean_charge": 2.51, "in_the_perfect_crystal": 2.5}]}}}, "second_code": {"method": "Our DFT code repeated the stable states in r²SCAN as single points on VASP's structures and spins, with its own PAW files and its own energies of the elements. It then searched each for a lower electronic state, with the spin free and the atoms held. The structures, the band edges, any change in a larger supercell and any hydrogen-like estimate are taken from the first calculation, so those aren't checked.", "levels_above_valence_band": {"(+1/−1)": {"VASP_eV": 3.25, "dft_eV": 3.25, "difference_as_percent_of_the_gap": 0.1}}, "formation_energy_from_the_elements_in_mid_gap": {"VASP_eV": 1.79, "dft_eV": 1.78, "difference_as_percent": -0.7}, "search_by_charge": {"+1": "It found no state more than 0.05 eV lower.", "−1": "It found no state more than 0.05 eV lower."}}, "g0w0": {"method": "Our DFT code ran G₀W₀ from r²SCAN, without spin–orbit coupling, on the host's own cell, with a k-mesh of 5×5×3, and on the defect's closed shells, with the supercell's 64 sites and one k-point. A closed shell's quasiparticle gives the level with the atoms held, and our own code corrects that for the cell's size, taking its charge as a point. VASP's energy of the relaxation that follows is added where an electron leaves, and subtracted where one arrives. A level that takes several electrons at once is the mean of its steps. These levels weren't converged in the cell's size or checked against measurements, and a d or f level can depend strongly on the functional from which G₀W₀ starts.", "host's_gap_eV": 6.4, "levels": {"(+1/−1)": {"r²SCAN's_level_as_percent_of_HSE06's_gap": 58, "G₀W₀'s_level_above_its_valence_band_eV": 3.52, "as_percent_of_its_gap": 55, "steps": [{"from_charge": 1, "to_charge": 0, "G₀W₀'s_level_with_the_atoms_held_eV": 6.57, "r²SCAN's_relaxation_energy_eV": 2.14, "change_in_a_larger_supercell_eV": 0.02}, {"from_charge": -1, "to_charge": 0, "G₀W₀'s_level_with_the_atoms_held_eV": 1.61, "r²SCAN's_relaxation_energy_eV": 0.99, "change_in_a_larger_supercell_eV": -0.01}]}}}}, "HSE06": {"method": {"name": "HSE06 supercell at one k-point, with the atoms relaxed from where r²SCAN left them after a search in PBEsol, and corrected for its size, with r²SCAN's changes of energy in a larger supercell of 156 atoms", "program": "Our DFT code, after the semilocal runs in VASP 6.6.1, with our own scripts for the search, the relaxations and the size correction", "known_error": "As it's run here, 10 levels of interstitial hydrogen were 0.06 eV from measured ones on average, or 23% of their mean depth. The tests of the method as it's run here weren't blind: the calculation, and our rules for which values count, were refined after results on those cases had been seen, though nothing was fitted to them. With an earlier build of VASP, no larger supercell and the atoms held, a blind test passed our mark on hydrogen in eight semiconductors, whose depths were 0.09 eV from measured ones on average (20% of the mean depth). In wide gaps hydrogen came out deep where a shallow state is also seen."}, "values": {"host_band_gap_eV": 5.6, "stable_charges": [1, -1], "transition_levels": [{"charges": "+1/-1", "above_valence_band_eV": 3.22, "below_conduction_band_eV": 2.37}]}, "second_code": {"method": "For a random sample, VASP repeated this study in HSE06 with its own PAW files, from the same structures of r²SCAN's, which it relaxed. It shares the host's gap, the step from the supercell's k-point to the valence-band top, the permittivity and r²SCAN's changes in a larger supercell. It tried only the spins that r²SCAN had, and made no search for a lower state.", "levels_above_valence_band": {"(+1/−1)": {"dft_eV": 3.22, "VASP_eV": 3.23, "difference_as_percent_of_the_gap": 0.1}}, "formation_energy_from_the_elements_in_mid_gap": {"dft_eV": 1.76, "VASP_eV": 1.77, "difference_as_percent": 1.0}}}, "DD-RSH-CAM": {"method": {"name": "DD-RSH-CAM supercell at one k-point, with the atoms relaxed from where r²SCAN left them after a search in PBEsol, and corrected for its size, with r²SCAN's changes of energy in a larger supercell of 156 atoms", "program": "Our DFT code, after the semilocal runs in VASP 6.6.1, with our own scripts for the search, the relaxations and the size correction", "known_error": "As it's run here, 10 levels of interstitial hydrogen were 0.18 eV from measured ones on average, or 67% of their mean depth, and mostly too deep. We count that as a miss. The tests of the method as it's run here weren't blind: the calculation, and our rules for which values count, were refined after results on those cases had been seen, though nothing was fitted to them. With an earlier build of VASP, no larger supercell and the atoms held, a blind test passed our mark on hydrogen in eight semiconductors, whose depths were 0.13 eV from measured ones on average (29% of the mean depth). In wide gaps hydrogen came out deep where a shallow state is also seen."}, "values": {"host_band_gap_eV": 6.4, "stable_charges": [1, -1], "transition_levels": [{"charges": "+1/-1", "above_valence_band_eV": 3.9, "below_conduction_band_eV": 2.5}]}, "second_code": {"method": "For a random sample, VASP repeated this study in DD-RSH-CAM with its own PAW files, from the same structures of r²SCAN's, which it relaxed. It shares the host's gap, the step from the supercell's k-point to the valence-band top, the permittivity and r²SCAN's changes in a larger supercell. It tried only the spins that r²SCAN had, and made no search for a lower state.", "levels_above_valence_band": {"(+1/−1)": {"dft_eV": 3.9, "VASP_eV": 3.88, "difference_as_percent_of_the_gap": -0.3}}}}}, "agreement": "The functionals r²SCAN, HSE06 and DD-RSH-CAM agree that this defect can turn positive (a donor level) or negative (an acceptor level), and that it is stable at a charge of +1 and −1. A level counts here however deep it is, and needn't dope the crystal. The one level that can be compared is (+1/−1): r²SCAN, HSE06 and DD-RSH-CAM put it 58%, 58% and 61% of the way up their gaps, and differ by 3% of the gap. These results aren't independent: the hybrids start from r²SCAN's structures and spins, or from each other's, and try no other charge, and r²SCAN takes HSE06's band edges.", "formation_energy_from_the_elements_in_mid_gap": {"about": "The guest comes from its element at 0 K, and any atom that it replaces returns to its own, so no compound limits their chemical potentials. The Fermi level is in the middle of HSE06's gap, and each method has its own lowest charge there. The elements have r²SCAN's structures and magnetic orders in each method, but for weak moments and moves worth under 0.05 eV, and any change that r²SCAN found in a larger supercell is added in each. Unless it's noted otherwise, the r²SCAN and rev-vdW-DF2 values are VASP's, shifted by our DFT code's difference from it on single points in r²SCAN. The HSE06 value comes from the same code and supercells as its levels, with no dispersion forces. The rev-vdW-DF2 value comes from single points in VASP on r²SCAN's structures and spins, at each charge within 0.5 eV of the lowest in r²SCAN. HSE06's and rev-vdW-DF2's formation energies haven't been checked against measurements.", "r²SCAN": {"program": "VASP, shifted towards our DFT code", "charge": 1, "energy_eV": 1.78}, "HSE06": {"program": "our DFT code", "charge": 1, "energy_eV": 1.76, "by_charge_with_fermi_level_at_valence_band_top_eV": {"+1": -1.04, "−1": 5.41}}, "rev-vdW-DF2": {"program": "VASP, shifted towards our DFT code", "charge": 1, "energy_eV": 1.92}, "agreement": {"on_the_sign": "they agree", "spread_eV": 0.16, "spread_as_percent_of_the_mean_size": 9}}, "explaining_quantities": {"about": "These are for the first supercell, and the charges that came out stable, except those whose energy is only an estimate. Each functional relaxes from the last one's structure, and stops once it's predicted to gain under 8 meV more (16 in r²SCAN, after its first step), so distances may be a few hundredths of an Å off its own minimum, or still the last one's. One k-point can split bonds that should be equal, by as much as 6% for a soft centre in a narrow gap, and so a splitting of that size doesn't show a real distortion. A guest's move off its site may be false too. Orbitals are Kohn–Sham ones at the supercell's one k-point, which misses the band edges, and count from that functional's own valence-band top with no correction for the cell's charge, so they aren't transition levels. The nearest atoms needn't all be bonded.", "host_band_edges_on_r²SCAN's_structure_with_the_mean_potentials_aligned": {"r²SCAN": {"valence_band_top_eV": 0.0, "conduction_band_bottom_eV": 4.91}, "HSE06": {"valence_band_top_eV": -0.65, "conduction_band_bottom_eV": 4.95}}, "host_static_permittivity_in_r²SCAN_principal_values": [7.8, 7.8, 9.2], "r²SCAN": {"moments_and_shares": "within VASP's atomic spheres", "by_charge": {"+1": {"nearest_atoms_Å": {"N": [1.02, 2.38], "Al": [1.98, 2.17]}, "largest_move_of_a_host_atom_Å": 0.81, "the_cell's_moment_μB": 0, "highest_filled_orbital": {"eV": -0.21, "percent_on_the_guest": 0}, "lowest_empty_orbital": {"eV": 5.48, "percent_on_the_guest": 4}}, "-1": {"no_atom_moved_in_this_functional": true, "nearest_atoms_Å": {"Al": [1.76, 1.76, 1.76], "N": [2.26]}, "largest_move_of_a_host_atom_Å": 0.14, "the_cell's_moment_μB": 0, "highest_filled_orbital": {"eV": 1.24, "percent_on_the_guest": 33}, "lowest_empty_orbital": {"eV": 5.85, "percent_on_the_guest": 0}}}}, "HSE06": {"moments_and_shares": "Hirshfeld's and Voronoi's, in our DFT code", "by_charge": {"+1": {"nearest_atoms_Å": {"N": [1.01], "Al": [1.98, 2.19, 2.38]}, "largest_move_of_a_host_atom_Å": 0.81, "the_cell's_moment_μB": 0, "highest_filled_orbital": {"eV": -0.21, "percent_on_the_guest": 0}, "lowest_empty_orbital": {"eV": 6.24, "percent_on_the_guest": 9}}, "-1": {"no_atom_moved_in_this_functional": true, "nearest_atoms_Å": {"Al": [1.76, 1.76, 1.76], "N": [2.26]}, "largest_move_of_a_host_atom_Å": 0.14, "the_cell's_moment_μB": 0, "highest_filled_orbital": {"eV": 1.26, "percent_on_the_guest": 36}, "lowest_empty_orbital": {"eV": 6.56, "percent_on_the_guest": 0}}}}, "DD-RSH-CAM": {"moments_and_shares": "Hirshfeld's and Voronoi's, in our DFT code", "by_charge": {"+1": {"nearest_atoms_Å": {"N": [1.01], "Al": [2.0, 2.18, 2.37]}, "largest_move_of_a_host_atom_Å": 0.81, "the_cell's_moment_μB": 0, "highest_filled_orbital": {"eV": -0.23, "percent_on_the_guest": 0}, "lowest_empty_orbital": {"eV": 7.14, "percent_on_the_guest": 7}}, "-1": {"nearest_atoms_Å": {"Al": [1.75, 1.75, 1.75], "N": [2.26]}, "largest_move_of_a_host_atom_Å": 0.14, "the_cell's_moment_μB": 0, "highest_filled_orbital": {"eV": 1.3, "percent_on_the_guest": 36}, "lowest_empty_orbital": {"eV": 7.45, "percent_on_the_guest": 0}}}}}, "structure": {"host": {"relaxed_in": "r²SCAN", "relaxed_by": "our DFT code", "cell": {"a": 3.107, "c": 4.979}, "sites": [["Al", "2b", "1/3", "2/3", 0], ["N", "2b", "1/3", "2/3", 0.3816]], "starting_structure": "a measured one from the Crystallography Open Database"}, "defect_in_r²SCAN": {"supercell_vectors_Å": [[7.768, 2.691, -4.979], [-1.554, 8.072, -4.979], [7.768, 2.691, 4.979]], "the_16_nearest_atoms_from_the_guest_by_charge_Å": {"+1": [["N", -0.16, -0.16, 0.99], ["Al", -0.2, -0.2, -1.96], ["Al", 1.43, 0.74, 1.45], ["N", 1.39, 0.72, -1.79], ["Al", -1.77, 0.74, 1.41], ["Al", -0.17, -2.01, 1.39], ["N", -1.77, 0.73, -1.8], ["N", -0.18, -2.02, -1.8], ["N", 1.38, 2.48, 0.76], ["N", 2.92, -0.17, 0.77], ["Al", 1.37, 2.5, -1.14], ["Al", 2.92, -0.19, -1.14], ["N", -1.74, 2.5, 0.75], ["Al", -1.73, 2.5, -1.15], ["N", 1.37, -2.86, 0.76], ["N", -3.28, -0.17, 0.76]], "-1": [["Al", -1.43, 0.83, -0.6], ["Al", 1.44, 0.83, -0.6], ["Al", 0.0, -1.66, -0.6], ["N", 1.58, 0.92, 1.33], ["N", -0.01, -1.83, 1.33], ["N", -1.59, 0.92, 1.33], ["N", 0.0, 1.88, -1.29], ["N", -1.63, -0.94, -1.29], ["N", 1.63, -0.94, -1.29], ["Al", 1.54, -0.89, 1.86], ["Al", -0.01, 1.79, 1.87], ["Al", -1.56, -0.89, 1.87], ["Al", 0.0, 1.81, -3.15], ["Al", -1.57, -0.91, -3.15], ["Al", 1.57, -0.91, -3.15], ["Al", 0.0, 3.61, -0.63]]}}}, "notes": {"on all the methods": ["Charges from +1 to −1 were calculated, in a supercell of 64 atoms whose images lie 9.6 Å apart. There, at one mean-value k-point, away from Γ, VASP relaxed 23 defect structures with PBEsol, and then, with r²SCAN, the best at each charge that the defect held. A relaxation stops, often at its first step in the second functional, once it is predicted to gain under 4 meV more in the first or 8 meV in the second (16 after its first step), and that gain is counted. One that runs out of steps may have up to 50 meV left. The size correction (after Kumagai and Oba) uses a static permittivity of 7.8 to 9.2 by axis. Of the structures in PBEsol, 8 began from random places, at charges of +1 and −1. Where PBEsol left other forms near the best there, the lowest few were relaxed in r²SCAN too. Last, two in PBEsol began from the best structure of a nearby charge. That stage, with its finds carried to nearby charges, lowered the first supercell's own state by 0.13 eV at +1.", "Only the nearest neighbours are listed, so longer bonds may be left out.", "Every value leaves out spin–orbit coupling, which in r²SCAN hardly changes the host's gap.", "The host was relaxed with its symmetry kept. On a coarser k-mesh that both codes took, VASP's gap with the supercell's PAW files differs from our DFT code's in HSE06 by −0.013 eV (−0.2%), and in DD-RSH-CAM by −0.056 eV (−0.9%). The conduction-band bottom is set by our DFT code's gap, so depths below it from VASP's cells would change by as much against VASP's own.", "DD-RSH-CAM's share of exact exchange comes from the electronic permittivity in r²SCAN, and wasn't made self-consistent. Fitted to the screening in the random-phase approximation on r²SCAN's bands, its inverse range is 1.43 Å⁻¹.", "The search can still miss a lower structure. In 91 settled defects of a random sample, twelve further random starting structures at each charge that they held lowered the least energy at some Fermi level by over 0.1 eV in 11, in r²SCAN's first supercell. The median of those falls was 0.4 eV (17% of the gap), and the largest 1.9 eV. Counting unstable charges too, 27 of 424 states fell by over 0.1 eV. This record's values include no such further random structures.", "At a charge of +1, the stage with random starts replaced the search's earlier state, for a gain of under 0.5 eV. That earlier state didn't go on to any larger supercell or hybrid, where it could be the lower. ", "To scale any error here, 0.1 eV is 1.8% of this crystal's gap in HSE06. The tests and other runs of ours that the methods' notes cite mostly used earlier builds of the programs."], "on r²SCAN": ["Aligned by the mean electrostatic potential, HSE06's valence-band top lies 0.65 eV below r²SCAN's, and its conduction-band bottom 0.04 eV above r²SCAN's, whose gap is 4.91 eV with the supercell's settings. Unless it is said below, a deep level stays put while those edges move, so its depth changes by that edge's shift.", "With r²SCAN, VASP also relaxed the states that are stable or nearly so in a larger supercell, of 156 atoms whose images lie 12.3 Å apart, and corrected them likewise. That changed their energies by −0.02 eV at +1, 0.00 eV at 0 and −0.01 eV at −1. The results include those changes, while the structures are the first cell's. Any other charge takes the change of the nearest one that was repeated. Counting from the valence-band top, the first cell alone gave (+1/−1) at 3.24 eV.", "The level (+1/−1) takes more than one electron at once (negative U), and there the charge 0 lies 0.74 eV higher.", "At a charge of +1, it has 1 N at 1.02 Å, and one Al atom has moved 0.8 Å away from it. At a charge of −1, it has 3 Al at 1.76 Å.", "H₂ is taken as no richer than at 1000 K and 1 bar, and all else is at 0 K. With the Fermi level less than 0.31 eV above the valence-band top its energy is below zero, so it would form until it had pushed the Fermi level back.", "HSE06 often makes so wide a gap too narrow, by a few tenths of an eV or, in the widest, by over 2 eV, so levels may lie further from one edge or both than is given, and one just inside the true gap may be missed. The edges' error also passes into the formation energies of charged states, and of those with a shallow or localised carrier.", "The chemical potentials rest on energies at 0 K in r²SCAN, by our DFT code, of the elements, the host and any competing phases, each relaxed within its symmetry and searched for lower magnetic states in small cells. Those phases were picked from lists of known and predicted crystals by earlier calculations and learned potentials' estimates, so one may have been missed. Unmeasured cells that seem to be only the host with a little of the guest weren't counted."], "on HSE06": ["Our DFT code then relaxed the perfect cell and three of the defect's structures in HSE06, on the same lattice. The perfect cell's atoms hardly moved. The valence-band top and the gap of 5.60 eV are HSE06's by our DFT code for the crystal's own cell, whose atoms were relaxed likewise, but on a k-mesh and with its symmetry kept. That hardly changed the gap.", "At each structure's end our DFT code searched for a lower electronic state, with the net spin free. The atoms were held in that search, so it can miss a state that is lower only once they have moved. For the states that count it found none more than 0.03 eV lower.", "With r²SCAN, VASP also relaxed the states that are stable or nearly so in a larger supercell, of 156 atoms whose images lie 12.3 Å apart, and corrected them likewise. That changed their energies by −0.02 eV at +1, 0.00 eV at 0 and −0.01 eV at −1. HSE06 wasn't run in that cell, and its energies at those charges are given the same changes. Any other charge takes the change of the nearest one that was repeated.", "As the Fermi level rises through the gap, the defect's charge goes from +1 to −1. (+1/−1) lies 3.22 eV above the valence-band top and 2.37 eV below the conduction-band bottom. It takes more than one electron at once (negative U), and there the charge 0 lies 0.85 eV higher.", "Counting from the valence-band top, the study from r²SCAN's energies, in the same gap, has (+1/−1) at 3.25 eV.", "At a charge of +1, it has 1 N at 1.01 Å, and one Al atom has moved 0.8 Å away from it. At a charge of −1, it has 3 Al at 1.76 Å.", "The defect's own relaxation in HSE06 gained 0.01 eV at +1, 0.00 eV at 0 and 0.00 eV at −1.", "From H₂ gas at 1000 K and 1 bar, whatever else that would form, H⁺ costs −0.33 eV with the Fermi level at the valence-band top.", "HSE06 often makes so wide a gap too narrow, by a few tenths of an eV or, in the widest, by over 2 eV, so levels may lie further from one edge or both than is given, and one just inside the true gap may be missed."], "on DD-RSH-CAM": ["Our DFT code then relaxed the perfect cell and three of the defect's structures in DD-RSH-CAM, on the same lattice. The perfect cell's atoms hardly moved. The valence-band top and the gap of 6.40 eV are DD-RSH-CAM's by our DFT code for the crystal's own cell, whose atoms were relaxed likewise, but on a k-mesh and with its symmetry kept. That hardly changed the gap. DD-RSH-CAM's share of exact exchange falls from 100% at short range to 24% at long range, which is the inverse of the crystal's electronic permittivity, and is half way between at 0.3 Å.", "At each structure's end our DFT code searched for a lower electronic state, with the net spin free. The atoms were held in that search, so it can miss a state that is lower only once they have moved. For the states that count it found none more than 0.03 eV lower.", "With r²SCAN, VASP also relaxed the states that are stable or nearly so in a larger supercell, of 156 atoms whose images lie 12.3 Å apart, and corrected them likewise. That changed their energies by −0.02 eV at +1, 0.00 eV at 0 and −0.01 eV at −1. DD-RSH-CAM wasn't run in that cell, and its energies at those charges are given the same changes. Any other charge takes the change of the nearest one that was repeated.", "As the Fermi level rises through the gap, the defect's charge goes from +1 to −1. (+1/−1) lies 3.90 eV above the valence-band top and 2.50 eV below the conduction-band bottom. It takes more than one electron at once (negative U), and there the charge 0 lies 0.95 eV higher.", "Counting from the valence-band top, the study from r²SCAN's energies, in HSE06's gap of 5.6 eV, has (+1/−1) at 3.25 eV. That puts (+1/−1) 2.35 eV below HSE06's conduction-band bottom.", "At a charge of +1, it has 1 N at 1.01 Å, and one Al atom has moved 0.8 Å away from it. At a charge of −1, it has 3 Al at 1.75 Å.", "The defect's own relaxation in DD-RSH-CAM gained 0.01 eV at +1, 0.01 eV at 0 and 0.01 eV at −1.", "From H₂ gas at 1000 K and 1 bar, whatever else that would form, H⁺ costs −1.07 eV with the Fermi level at the valence-band top."]}, "run_times": ["HSE06 single point, with a search for lower states, in our DFT code (64 atoms): 76 s on 8 vCPUs (AMD EPYC).", "HSE06 relaxation, with a search for lower states, in our DFT code, 4 runs (64 to 65 atoms): 78 to 278 s each on 8 vCPUs (AMD EPYC, Intel Xeon).", "HSE06 band edges of the host in our DFT code, 2 runs (4 atoms): 5 to 7 s each on 16 vCPUs (AMD EPYC, Intel Xeon).", "HSE06 relaxation of the host's own cell in our DFT code (4 atoms): 16 s on 8 vCPUs (Intel Xeon).", "DD-RSH-CAM single point, with a search for lower states, in our DFT code (64 atoms): 127 s on 8 vCPUs (AMD EPYC).", "DD-RSH-CAM relaxation, with a search for lower states, in our DFT code, 4 runs (64 to 65 atoms): 52 to 337 s each on 8 vCPUs (AMD EPYC, Intel Xeon).", "DD-RSH-CAM band edges of the host in our DFT code (4 atoms): 6 s on 16 vCPUs (AMD EPYC).", "DD-RSH-CAM relaxation of the host's own cell in our DFT code (4 atoms): 20 s on 8 vCPUs (Intel Xeon).", "HSE06 single point of a reference in our DFT code (2 atoms): 5 s on 8 vCPUs (AMD EPYC).", "DD-RSH-CAM single point of a reference in our DFT code (2 atoms): 10 s on 8 vCPUs (AMD EPYC).", "r²SCAN single point, with a search for lower states, in our DFT code, 3 runs (64 to 65 atoms): 18 to 42 s each on 8 vCPUs (AMD EPYC).", "r²SCAN single point of a reference in our DFT code (2 atoms): 4 s on 8 vCPUs (AMD EPYC).", "G₀W₀ of the host in our DFT code (4 atoms): 4 s on 16 vCPUs (AMD EPYC).", "G₀W₀ of a doped supercell in our DFT code, 2 runs (65 atoms): 19 s each on 16 vCPUs (AMD EPYC)."]}